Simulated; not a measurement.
{"formula": "Sc2Rh", "space_group": "Fddd", "property": "magnetic ground state among collinear orders", "method": {"name": "r²SCAN", "program": "dft", "known_error": "On metals with no moment on V to Ni or in an f shell in our tests, it told rightly whether a magnet has a net moment or is an antiferromagnet in 4 of 7, gave moments to 7 of 18 that have no magnetic order, and made weak magnets' moments several times too large. Its competing phases and elements may have used any of our builds. Put on one zero, their energies agreed within 0.13 meV per atom in nine of ten, but about one magnetic run in fifty ended in another state."}, "notes": ["The moments are spins alone, and a site's is that within a sphere whose radius is about 0.4 of its atom's shortest bond.", "A label such as Sc1 counts that element's sites, in the structure's order."], "caution": "Some of these results are doubtful; see the notes after them.", "structure": {"origin_choice": 2, "cell": {"a": 5.179, "b": 10.278, "c": 18.044}, "sites": [["Sc", "16f", 0.125, 0.2817, 0.125], ["Sc", "16g", 0.125, 0.125, 0.5356], ["Rh", "16g", 0.125, 0.125, 0.2485]], "relaxed_in": "r²SCAN", "starting_structure": "a calculated one, made by putting other elements into a structure from the Materials Project or the Crystallography Open Database and relaxing it with the learned potential PET-OMat"}, "values": {"magnetic_order": "ferromagnetic", "kind_of_order_is_decided_in_this_method": false, "net_moment_μB_per_formula_unit": 0.32, "magnetisation_T": 0.063, "site_moments_μB": {"Sc1": 0.08, "Sc2": 0.08}, "spin_polarisation_at_fermi_level_percent": -7, "list_of_orders": [{"order": "parallel spins", "energy_meV_per_magnetic_atom": -2.6}, {"order": "no moments", "energy_meV_per_magnetic_atom": 0}]}, "ground_state": {"method": "r²SCAN", "program": "dft", "energy_above_hull_meV_per_atom": 42}, "notes_on_the_results": {"notes": ["By their coarse meshes of k-points, the list's energies can be several meV off.", "The polarisation is averaged over about 0.1 eV, and is negative since it favours the minority spin.", "Another structure of this formula, one built by analogy with a form of Sc₂Ir, in space group Fd-3m, lies 15 meV per atom below the crystal.", "The magnetic order is undecided, since the lowest states are too close to rank with confidence. One of them has no moments, and the values are for another. DFT often gives a metal weak moments that the real one lacks, so this one's may not be real.", "No state is clearly lower than this one, of those found from nine collinear starts. The list's distances and energies, per Sc, are from rougher runs with fewer k-points, on the structure relaxed from parallel spins. With the two compared states relaxed and with the full k-points, the best other state lies 3.5 meV per Sc higher. One rougher run, whose opposed spins are slight within the atomic spheres, ended 1.6 meV per Sc above parallel spins, and isn't counted among the other states."]}}